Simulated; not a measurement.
{"formula": "Sr3Au2In4", "space_group": "C2/m", "property": "electric field gradients and quadrupole couplings", "method": {"name": "r²SCAN", "program": "dft", "known_error": "These runs use's own PAW data, which differ from the ground state's."}, "notes": ["The gradients are for atoms at rest. Vzz is the tensor's principal value of largest size. A coupling is the size of eQVzz/h, for the isotope's tabulated quadrupole moment Q (Stone, IAEA, INDC(NDS)-0833, 2021). A site's number counts its element's sites in the structure's order.", "Spin–orbit coupling is left out, which can move the gradients at and beside Au and In. In our tests it moved some heavy elements' by next to nothing, and Bi's in Bi₂Se₃ by over half."], "caution": "Some of these results are doubtful; see the notes after them.", "structure": {"cell": {"a": 11.858, "b": 4.81, "c": 9.548, "beta": 112.14}, "sites": [["Sr", "2a", 0, 0, 0], ["Sr", "4i", 0.3155, 0, 0.3615], ["Au", "4i", 0.4011, 0, 0.7328], ["In", "4i", 0.0152, 0, 0.3525], ["In", "4i", 0.2546, 0, 0.9129]], "relaxed_in": "r²SCAN", "starting_structure": "a calculated one from the Alexandria database"}, "values": {"sites": {"Sr1": {"Vzz_1e21_V_per_m2": -2.58, "asymmetry": 0.11, "isotope": "87Sr", "quadrupole_coupling_size_MHz": 19.0, "highest_NQR_line_MHz": 3.17}, "Sr2": {"Vzz_1e21_V_per_m2": 2.35, "asymmetry": 0.48, "isotope": "87Sr", "quadrupole_coupling_size_MHz": 17.3, "highest_NQR_line_MHz": 2.84}, "Au": {"Vzz_1e21_V_per_m2": 38.3, "asymmetry": 0.09, "Vzz_axis": "at 88° to its shortest bond (to In)", "isotope": "197Au", "quadrupole_coupling_size_MHz": 507, "highest_NQR_line_MHz": 254}, "In1": {"Vzz_1e21_V_per_m2": 3.67, "asymmetry": 0.83, "isotope": "115In", "quadrupole_coupling_size_MHz": 68.6, "highest_NQR_line_MHz": 10.8}, "In2": {"Vzz_1e21_V_per_m2": 8.97, "asymmetry": 0.05, "isotope": "115In", "quadrupole_coupling_size_MHz": 167, "highest_NQR_line_MHz": 27.9}}}, "ground_state": {"method": "r²SCAN", "program": "dft", "energy_above_hull_meV_per_atom": 14, "magnetic_order": "none"}, "notes_on_the_results": {"notes": ["By Löwdin's projections in the DFT code, Au's d orbitals hold 9.67 electrons, and dxy + dx²−y² − (dxz + dyz)/2 − dz² is −0.05, with z along the axis of Vzz. These counts move charge from anions to cations, so they compare only between sites with like neighbours, and to about 0.03 electron. A positive imbalance makes Vzz more positive, but uneven p orbitals, which aren't counted, often outweigh it.", "The gradient at Au is less sure than the known error says. Those of linear gold(I) were 11 to 38% too small, and those of square-planar gold(III) up to 1.9 mm/s off, most of all where the measured one is near zero.", "At Sr1, Sr2, In1 and In2, a coarser mesh of k-points may change the gradient by up to a quarter, or by 0.04 × 10²¹ V/m² where it is small.", "Where the asymmetry is near 1, Vzz's sign and axis say little."]}, "run_times": {"this_property": ["r²SCAN single point with electric field gradients (9 atoms, 1,728 k-points): 57 s on 16 vCPUs (Intel Xeon).", "r²SCAN single point with electric field gradients on a coarser k-mesh as a check (9 atoms, 810 k-points): 2.4 min on 4 vCPUs (Intel Xeon).", "r²SCAN single point (9 atoms, 400 k-points): 11 s on 16 vCPUs (AMD EPYC).", "Together these used 28 vCPU-minutes."]}}